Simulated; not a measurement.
{"formula": "C10H12N2O5S", "space_group": "P2_1", "property": "electric field gradients and quadrupole couplings", "method": {"name": "r²SCAN+rVV10", "program": "dft", "known_error": "In our tests on 74 crystals, 83 quadrupole couplings of various elements lay typically 10% from the measured ones, and within 25% four times in five, though small ones can be far off."}, "notes": ["The gradients are for atoms at rest. Vzz is the tensor's principal value of largest size. A coupling is the size of eQVzz/h, for the isotope's tabulated quadrupole moment Q (Stone, IAEA, INDC(NDS)-0833, 2021). A site's number counts its element's sites in the structure's order.", "Our tests had no ²H, and no ¹⁴N in a molecule. Where water or a CH₃, NH₃ or NH₄ group turns, a measured coupling is an average, and can be far smaller.", "The remaining notes are on the crystal's structure and ground state.", "In a crystal of molecules, the gap in r²SCAN+rVV10 was typically 35 to 45% narrower than by G₀W₀ in our tests."], "caution": "Some of these results are doubtful; see the notes after them.", "values": {"sites": {"C1": {"Vzz_1e21_V_per_m2": 3.16, "asymmetry": 0.26}, "C2": {"Vzz_1e21_V_per_m2": 3.14, "asymmetry": 0.09}, "C3": {"Vzz_1e21_V_per_m2": 3.06, "asymmetry": 0.26}, "C4": {"Vzz_1e21_V_per_m2": -2.27, "asymmetry": 0.22}, "C5": {"Vzz_1e21_V_per_m2": 3.39, "asymmetry": 0.12}, "C6": {"Vzz_1e21_V_per_m2": 3.45, "asymmetry": 0.05}, "C7": {"Vzz_1e21_V_per_m2": 3.77, "asymmetry": 0.76}, "C8": {"Vzz_1e21_V_per_m2": 4.02, "asymmetry": 0.39}, "C9": {"Vzz_1e21_V_per_m2": 2.63, "asymmetry": 0.58}, "C10": {"Vzz_1e21_V_per_m2": -1.36, "asymmetry": 0.95}, "H1": {"Vzz_1e21_V_per_m2": 2.86, "asymmetry": 0.05, "isotope": "2H", "quadrupole_coupling_size_MHz": 0.197, "highest_NQR_line_MHz": 0.15}, "H2": {"Vzz_1e21_V_per_m2": 2.86, "asymmetry": 0.05, "isotope": "2H", "quadrupole_coupling_size_MHz": 0.197, "highest_NQR_line_MHz": 0.15}, "H3": {"Vzz_1e21_V_per_m2": 2.76, "asymmetry": 0.06, "isotope": "2H", "quadrupole_coupling_size_MHz": 0.191, "highest_NQR_line_MHz": 0.146}, "H4": {"Vzz_1e21_V_per_m2": 2.78, "asymmetry": 0.05, "isotope": "2H", "quadrupole_coupling_size_MHz": 0.192, "highest_NQR_line_MHz": 0.146}, "H5": {"Vzz_1e21_V_per_m2": 2.83, "asymmetry": 0.03, "isotope": "2H", "quadrupole_coupling_size_MHz": 0.196, "highest_NQR_line_MHz": 0.148}, "H6": {"Vzz_1e21_V_per_m2": 3.3, "asymmetry": 0.15, "isotope": "2H", "quadrupole_coupling_size_MHz": 0.228, "highest_NQR_line_MHz": 0.18}, "H7": {"Vzz_1e21_V_per_m2": 3.19, "asymmetry": 0.2, "isotope": "2H", "quadrupole_coupling_size_MHz": 0.221, "highest_NQR_line_MHz": 0.177}, "H8": {"Vzz_1e21_V_per_m2": 2.04, "asymmetry": 0.12, "isotope": "2H", "quadrupole_coupling_size_MHz": 0.141, "highest_NQR_line_MHz": 0.11}, "H9": {"Vzz_1e21_V_per_m2": 3.77, "asymmetry": 0.15, "isotope": "2H", "quadrupole_coupling_size_MHz": 0.26, "highest_NQR_line_MHz": 0.205}, "H10": {"Vzz_1e21_V_per_m2": 2.57, "asymmetry": 0.05, "isotope": "2H", "quadrupole_coupling_size_MHz": 0.177, "highest_NQR_line_MHz": 0.135}, "H11": {"Vzz_1e21_V_per_m2": 2.64, "asymmetry": 0.04, "isotope": "2H", "quadrupole_coupling_size_MHz": 0.183, "highest_NQR_line_MHz": 0.139}, "H12": {"Vzz_1e21_V_per_m2": 2.63, "asymmetry": 0.03, "isotope": "2H", "quadrupole_coupling_size_MHz": 0.182, "highest_NQR_line_MHz": 0.138}, "O1": {"Vzz_1e21_V_per_m2": 11.8, "asymmetry": 0.2, "isotope": "17O", "quadrupole_coupling_size_MHz": 7.3, "highest_NQR_line_MHz": 2.17}, "O2": {"Vzz_1e21_V_per_m2": 12.1, "asymmetry": 0.17, "isotope": "17O", "quadrupole_coupling_size_MHz": 7.47, "highest_NQR_line_MHz": 2.23}, "O3": {"Vzz_1e21_V_per_m2": -14.3, "asymmetry": 0.06, "isotope": "17O", "quadrupole_coupling_size_MHz": 8.86, "highest_NQR_line_MHz": 2.66}, "O4": {"Vzz_1e21_V_per_m2": -12.5, "asymmetry": 0.64, "isotope": "17O", "quadrupole_coupling_size_MHz": 7.75, "highest_NQR_line_MHz": 2.18}, "O5": {"Vzz_1e21_V_per_m2": 12.6, "asymmetry": 0.12, "isotope": "17O", "quadrupole_coupling_size_MHz": 7.79, "highest_NQR_line_MHz": 2.33}, "N1": {"Vzz_1e21_V_per_m2": -10.0, "asymmetry": 0.31, "Vzz_axis": "at 71° to the line to its nearest atom, an H", "isotope": "14N", "quadrupole_coupling_size_MHz": 4.97, "highest_NQR_line_MHz": 4.1}, "N2": {"Vzz_1e21_V_per_m2": -6.39, "asymmetry": 0.24, "Vzz_axis": "at 86° to the line to its nearest atom, an H", "isotope": "14N", "quadrupole_coupling_size_MHz": 3.16, "highest_NQR_line_MHz": 2.56}, "S": {"Vzz_1e21_V_per_m2": 3.8, "asymmetry": 0.47, "isotope": "33S", "quadrupole_coupling_size_MHz": 6.37, "highest_NQR_line_MHz": 3.3}}}, "structure": {"cell": {"a": 10.346, "b": 5.083, "c": 10.824, "beta": 92.95}, "sites": [["C", "2a", 0.0004, 0, 0.1789], ["C", "2a", 0.0414, 0.1857, 0.6155], ["C", "2a", 0.0619, 0.6284, 0.3119], ["C", "2a", 0.0812, 0.7881, 0.2097], ["C", "2a", 0.1016, 0.5554, 0.7468], ["C", "2a", 0.1214, 0.3998, 0.6438], ["C", "2a", 0.3501, 0.9515, 0.4178], ["C", "2a", 0.3857, 0.1847, 0.7783], ["C", "2a", 0.4003, 0.8155, 0.304], ["C", "2a", 0.4537, 0.3737, 0.6973], ["H", "2a", 0.0175, 0.1199, 0.0987], ["H", "2a", 0.0598, 0.0637, 0.5362], ["H", "2a", 0.1252, 0.4625, 0.333], ["H", "2a", 0.1653, 0.7192, 0.7697], ["H", "2a", 0.1995, 0.4439, 0.5841], ["H", "2a", 0.3062, 0.1413, 0.944], ["H", "2a", 0.3163, 0.106, 0.1896], ["H", "2a", 0.3628, 0.9027, 0.5999], ["H", "2a", 0.3778, 0.4458, 0.9204], ["H", "2a", 0.3845, 0.6038, 0.3128], ["H", "2a", 0.411, 0.3531, 0.6035], ["H", "2a", 0.4407, 0.5762, 0.7273], ["O", "2a", 0.1938, 0.8615, 0.0034], ["O", "2a", 0.2563, 0.4676, 0.1295], ["O", "2a", 0.2946, 0.1624, 0.4138], ["O", "2a", 0.3546, 0.9615, 0.7388], ["O", "2a", 0.381, 0.814, 0.5177], ["N", "2a", 0.3374, 0.9093, 0.1891], ["N", "2a", 0.3612, 0.2596, 0.8921], ["S", "2a", 0.2179, 0.7404, 0.1227]], "relaxed_in": "r²SCAN+rVV10", "starting_structure": "a measured one from the Crystallography Open Database"}, "ground_state": {"method": "r²SCAN+rVV10", "program": "dft", "energy_above_hull_meV_per_atom": 198, "magnetic_order": "none"}, "notes_on_the_results": {"notes": ["By Löwdin's projections, N1's p orbital along the axis of Vzz holds 1.75 electrons, and the two across it 1.24 each on average; N2's p orbital along the axis of Vzz holds 1.62 electrons, and the two across it 1.29 each on average. These counts move charge from anions to cations, so they compare only between sites with like neighbours, and to about 0.03 electron. In our tests such counts followed large changes of a gradient, but not always those of about 10%.", "Where the asymmetry is near 1, Vzz's sign and axis say little.", "The remaining notes are on the crystal's structure and ground state.", "Its volume ends 5% smaller than in the measured structure from which it began. The calculation leaves out thermal and zero-point expansion."]}, "run_times": {"this_property": ["r²SCAN+rVV10 single point with electric field gradients (60 atoms, 72 k-points): 29 s on 16 vCPUs (AMD EPYC).", "r²SCAN+rVV10 single point (60 atoms, 72 k-points): 41 s on 16 vCPUs (AMD EPYC).", "Together these used 19 vCPU-minutes."]}}